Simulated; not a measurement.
{"formula": "BaPd2Sb2", "space_group": "I4/mmm", "property": "optical response and colour of a metal", "method": {"name": "r²SCAN+rVV10", "program": "dft", "known_error": "In our tests on 21 metals, its reflectance near 633 nm missed the measured one by 4 percentage points in the median, but by 19 to 28 in copper, TiN and AuAl₂, and in an earlier test by 38 in VN."}, "notes": ["The spectrum is that of independent particles, without local fields or spin–orbit coupling. The free electrons' damping isn't calculated, but taken as 0.1 eV. The transitions between bands are smeared by 0.1 eV, and their lifetimes, which would smooth peaks and dips, are left out.", "A reflectance is a flat surface's at normal incidence, and the colour is that of its mirror reflection in daylight. They and ε are means over polarisations. The film is free-standing and has that mean ε, and the sunlight is AM1.5G. The sphere is far smaller than the wavelength, and a value for a range is a mean over photon energy.", "The lowest plasmon is taken as the first energy at which ε₁ rises through zero with an ε₂ under 2, or under 5 if that zero is sharp. The strongest peak of energy loss can lie far higher. Over 8 eV ε₁ often grazes zero, so the plasmon can be many eV wide, and another zero could have counted. Its energy hasn't been tested against measurement.", "The remaining notes are on the crystal's structure and ground state.", "A crystal with this formula and space group has been made, but this one began from another, predicted structure, and needn't have the same arrangement of atoms."], "caution": "The crystal's structure or ground state is in some doubt; see the notes after the results.", "structure": {"cell": {"a": 4.699, "c": 22.067}, "sites": [["Ba", "4e", 0, 0, 0.1213], ["Pd", "4c", 0, 0.5, 0], ["Pd", "4e", 0, 0, 0.3098], ["Sb", "4d", 0, 0.5, 0.25], ["Sb", "4e", 0, 0, 0.4326]], "relaxed_in": "r²SCAN+rVV10", "starting_structure": "a calculated one from the Alexandria database"}, "values": {"unscreened_plasma_energy_of_free_electrons_eV": 4.02, "least_unscreened_plasma_energy_over_polarisations_eV": 3.04, "polarisation_of_plasmon_and_onset": "across c", "lowest_plasmon_eV": 11.88, "interband_onset_eV": null, "reflectance_percent": {"450 nm": 38, "550 nm": 42, "633 nm": 44, "650 nm": 45}, "permittivity_at_633_nm": {"ε1": 0.48, "ε2": 10}, "interband_ε2": {"0.5 eV": 31, "0.75 eV": 22, "1 eV": 16, "1.25 eV": 12, "1.5 eV": 13, "2 eV": 10, "3 eV": 9.3, "5 eV": 6.9}, "colour_CIELAB": {"L*": 70, "a*": 2, "b*": 4, "C*": 5}, "sunlight_absorbed_by_an_opaque_piece_percent": 48, "daylight_through_a_10_nm_film_percent": 40, "width_of_hyperbolic_range_eV": 0.0, "absorption_of_a_small_sphere_in_water_um2_per_um3": {"400 to 700 nm": 22, "700 to 1350 nm": 9.6}, "mean_interband_ε2_from_800_to_2500_nm": 17}, "ground_state": {"method": "r²SCAN+rVV10", "program": "dft", "energy_above_hull_meV_per_atom": 20, "magnetic_order": "none"}, "notes_on_the_results": {"notes": ["The free electrons' plasma energy is 4.02 eV (4.4 across c and 3.0 along c). The plasmon is given for light polarised across c, where the crystal conducts best. That polarisation's ε₁ first rises through zero at 2.38 eV, but with an ε₂ of 8.1 that is too damped to count as a plasmon. The lowest zero that is sharp, or has little loss, is the plasmon at 11.88 eV.", "For light polarised across c, the ε₂ of the transitions between bands is already over 1 at 0.3 eV, the lowest energy that is looked at, so no onset is given. A clear window, in which it stays under 1 just above the plasmon, is looked for only where the plasmon lies under 5 eV.", "At 633 nm, by axis, ε is −1.8 + 9.9i across c and 5.0 + 12i along c. Depending on the polarisation, it reflects 46% across c and 39% along c, a contrast of 7 points.", "The absorption of a small sphere of it in water has no strong, clear peak between 0.5 and 5 eV, but rises to 55 μm² per μm³ by 5 eV. The sphere's plasmon needs ε₁ near −3.5 and a small ε₂.", "From 1.32 eV to 2.38 eV, ε₁ is negative for one polarisation and positive for another, and that is the widest of several such stretches. But to count as hyperbolic it has to be larger in size than ε₂ in both, and no such range is 0.05 eV wide. Within that stretch it comes nearest at 1.48 eV, where ε is −5.4 + 13i across c and 4.6 + 13i along c.", "The remaining notes are on the crystal's structure and ground state.", "The crystal lies 20 meV per atom above another structure of this formula, one from the Materials Project in space group P4/nmm."]}, "run_times": {"this_property": ["r²SCAN+rVV10 single point with independent-particle optics (10 atoms, 243 k-points, 175 bands, k·p interpolation between the k-points): 2.9 min on 4 vCPUs (Intel Xeon)."]}}